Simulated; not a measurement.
{"formula": "YbPdIn2", "space_group": "Cmcm", "property": "dilute substitutional solute", "of": {"solute": "Sn"}, "method": {"name": "r²SCAN supercell, relaxed in a fixed cell and corrected for its strain", "program": "dft", "known_error": "In pure non-magnetic metals, plain r²SCAN missed 22 measured heats of solution by 0.13 eV on average and up to 0.5, 32 changes of volume by 0.6 Å³ and up to 3.8, with transition metals' the worst, and 18 bindings with a vacancy by 0.07 eV and up to 0.2, and all three heats at saturation were 0.3 to 0.7 eV too high; no compound was checked."}, "notes": ["One atom of Sn took the place of one of In or Yb or Pd in a supercell of 48 atoms that repeats every 10.3 Å, and the atoms were relaxed in the fixed cell. Each of three unlike sites was calculated.", "The values leave out spin–orbit coupling.", "The remaining notes are on the crystal's structure and ground state.", "r²SCAN binds trivalent Yb too weakly, by about 0.6 eV for each Yb atom beyond its usual error, and divalent YbCl₂ by 0.4, in our tests against measurement. It also puts Yb's filled 4f levels too high, which narrows the gap of a compound of divalent Yb or closes it."], "caution": "The crystal's structure or ground state is in some doubt; see the notes after the results.", "values": {"replaces": "In", "heat_of_solution_from_its_element_eV": -0.42, "chemical_potential_of_the_replaced_atom_for_that_heat_from_its_element_eV": -0.42, "heat_of_solution_at_saturation_eV": -0.02, "change_of_volume_Å3_per_solute_atom": 0.2}, "structure": {"cell": {"a": 4.442, "b": 10.342, "c": 7.767}, "sites": [["Yb", "4c", 0, 0.0681, 0.25], ["Pd", "4c", 0, 0.784, 0.25], ["In", "8f", 0, 0.3576, 0.0519]], "relaxed_in": "r²SCAN", "starting_structure": "a calculated one from the Materials Project"}, "ground_state": {"method": "r²SCAN", "program": "dft", "energy_above_hull_meV_per_atom": 0, "magnetic_order": "none"}, "notes_on_the_results": {"notes": ["Its heat of solution on In is −0.42 eV, counted from grey Sn (space group Fd-3m), so dissolving it gives off heat. That is for the growth of the host that favours the solute most, with a chemical potential, counted from the element at 0 K, of −0.42 eV for In, in equilibrium with solid YbPdIn (structure by analogy). The heat would be 0.24 eV on Yb and 0.28 eV on Pd, in the growth that favours each. So those differences needn't be site preferences. The Sn prefers the site of In to that of Yb by 0.79 eV where the host is grown poorest in In, the site of In to that of Yb by 0.44 eV where it is poorest in Yb, and the site of In to that of Pd by 0.48 eV where it is poorest in Pd. At saturation the heat on In is −0.02 eV, with chemical potentials, counted from the elements at 0 K, of −0.18 eV for Sn and −0.20 eV for In, in equilibrium with solid YbPdIn₅ from OQMD and solid YbPdSn from the Materials Project. That heat depends on how stable solid YbPdIn₅ really is, for which only a predicted structure was used. With little or no cost even then, it may dissolve far beyond the dilute limit, or form a compound that isn't listed. r²SCAN puts grey tin about 0.1 eV too low beside the metal, which raises a heat that is counted from it.", "With the Sn on In, relaxing moves the nearest atoms: 3 Pd by 0.04 Å inwards; 4 In by 0.04 Å outwards on average. The Sn ends 0.04 Å off the site, and as nearest neighbours has 3 Pd at 2.74 to 2.78 Å, 4 In at 3.06 to 3.31 Å and 2 Yb at 3.29 Å. By the cell's stress and the host's bulk modulus, each atom of Sn would hardly change the crystal's volume, by 0.2 Å³. This state has no moments, and no run started with one on the solute.", "On Yb the Sn would change the volume by −2.7 Å³, and has 3 Pd at 2.77 to 3.01 Å and 10 In at 3.31 to 3.53 Å. On Pd it would change the volume by +14.4 Å³, and has 6 In at 2.95 to 2.98 Å and 3 Yb at 3.05 to 3.26 Å.", "No site between the atoms was calculated. Each cell was relaxed again after the Sn had been pushed 0.3 Å off its place, so that no symmetry could hold it. That gained no more than 0.02 eV. A lower form may still have been missed. Zero-point motion and the entropy of vibrations are left out.", "The remaining notes are on the crystal's structure and ground state.", "Learned potentials relaxed some other structures of this formula and put them higher, and DFT didn't calculate them, so one may still be lower.", "Spin–orbit coupling takes the ground state's density of states at the Fermi level from 0.73 to 1.71 per eV per atom. So large a change may come from a sharp peak, and is then unreliable."]}, "run_times": {"this_property": ["Choice of a supercell: 3 s on 16 vCPUs (AMD EPYC).", "r²SCAN single point, 9 runs: from 8 s (8 atoms, 864 k-points) to 10 min (48 atoms, 3×3×3 k-mesh, spin-polarised) on 16 vCPUs, summing to 31 min.", "r²SCAN relaxation in a fixed cell, 9 runs (48 atoms, 3×3×3 k-mesh): from 36 s (4 steps) to 2.8 min (5 steps) on 16 vCPUs, summing to 15 min.", "Together these used 12 vCPU-hours.", "Its runs, timed or not, include those on the perfect crystal, but not any shared ones behind its elements' energies and its competing phases."]}}